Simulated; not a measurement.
{"formula": "NaCdInF6", "space_group": "P4_2nm", "property": "effective masses", "method": {"name": "r²SCAN without spin–orbit coupling or phonons, as the bare bands' conductivity masses, averaged over each edge's carriers at 300 K", "program": "The DFT code and BoltzTraP2 26.3.1", "known_error": "We have no test on bands as narrow as its holes', whose masses depend strongly on the functional, and whose real carriers often hop as small polarons, while in our tests the electrons' masses of 12 semiconductors were 8% off HSE06's."}, "notes": ["A carrier's mass is the harmonic mean over directions.", "The distance to the next band is the least at one k-point, among the states within 0.1 eV of the edge.", "Coordinates of k are in the reciprocal axes of the conventional cell.", "The remaining notes are on the crystal's structure and ground state.", "The gap of a halide in r²SCAN is typically 25 to 35% too narrow, by our tests."], "values": {"electron_mass_mₑ": 0.53, "electron_masses_by_direction_mₑ": {"in the ab plane": 0.54, "along c": 0.51}, "electron_density_of_states_mass_mₑ": 0.52, "effective_density_of_conduction_states_at_300_K_per_cm3": 9.5e+18, "conduction_bottom_at": "Γ", "distance_to_the_next_conduction_band_eV": 1.37, "hole_mass_mₑ": 3.2, "hole_masses_by_direction_mₑ": {"in the ab plane": 2.2, "along c": 40}, "hole_density_of_states_mass_mₑ": 15, "effective_density_of_valence_states_at_300_K_per_cm3": 1.4e+21, "valence_top_at": "near k = (0.24, 0.24, 0)", "distance_to_the_next_valence_band_eV": 0.0}, "structure": {"cell": {"a": 5.059, "c": 10.244}, "sites": [["Na", "2a", 0, 0, 0], ["Cd", "2a", 0, 0, 0.3319], ["In", "2a", 0, 0, 0.6656], ["F", "4c", 0.1872, 0.1872, 0.5091], ["F", "4c", 0.1916, 0.1916, 0.8191], ["F", "4c", 0.2089, 0.2089, 0.1694]], "relaxed_in": "r²SCAN", "starting_structure": "a calculated one from the Alexandria database"}, "ground_state": {"method": "r²SCAN", "program": "dft", "energy_above_hull_meV_per_atom": 8, "magnetic_order": "none"}, "run_times": {"this_property": ["r²SCAN single point with band energies, 2 runs (18 atoms, 75 k-points): 32 s (bands at 30 k-points) and 49 s (bands at 35 k-points) on 4 vCPUs (Intel Xeon).", "r²SCAN single point with band energies, 4 runs (18 atoms, 75 k-points): from 16 s (bands at 170 k-points) to 37 s (bands at 252 k-points) on 16 vCPUs, summing to 99 s.", "BoltzTraP2, band interpolation and Boltzmann transport (18 atoms, 6 bands, 447 irreducible k-points): 11 s on 4 vCPUs (Intel Xeon).", "Together these used 33 vCPU-minutes."]}}